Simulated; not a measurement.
{"formula": "LaIr", "space_group": "Pnma", "property": "Mössbauer parameters", "of": {"nucleus": "193Ir"}, "method": {"name": "r²SCAN", "program": "dft", "known_error": "These runs use's own PAW data, which differ from the ground state's."}, "notes": ["Spin–orbit coupling is left out, which can move the gradients at and beside Ir. In our tests it moved some heavy elements' by next to nothing, and Bi's in Bi₂Se₃ by over half."], "values": {"sites": {"Ir": {"isomer_shift_mm_per_s": 2.18, "quadrupole_splitting_mm_per_s": 2.85, "Vzz_1e21_V_per_m2": 18.5, "asymmetry": 0.09, "Vzz_axis": "at 88° to its shortest bond (to Ir)"}}}, "structure": {"cell": {"a": 7.74, "b": 4.209, "c": 5.896}, "sites": [["La", "4c", 0.1775, 0.25, 0.1379], ["Ir", "4c", 0.0519, 0.25, 0.6436]], "relaxed_in": "r²SCAN", "starting_structure": "a calculated one from the Alexandria database"}, "ground_state": {"method": "r²SCAN", "program": "dft", "energy_above_hull_meV_per_atom": 81, "magnetic_order": "none"}, "notes_on_the_results": {"notes": ["The parameters are for atoms at rest. Velocities are for the γ ray of 73 keV. The splitting has the sign of eQVzz, for the ground level's tabulated quadrupole moment Q of +751 mb (Stone, IAEA, INDC(NDS)-0833, 2021).", "By Löwdin's projections in the DFT code, Ir's d orbitals hold 8.18 electrons, and dxy + dx²−y² − (dxz + dyz)/2 − dz² is −0.06, with z along the axis of Vzz. These counts move charge from anions to cations, so they compare only between sites with like neighbours, and to about 0.03 electron. A positive imbalance makes Vzz more positive, but uneven p orbitals, which aren't counted, often outweigh it.", "The isomer shift is against Ir metal, from the density at the nucleus by a straight line that is fitted to the measured shifts of 7 sites. So few sites make the known error itself unsure, and five of them are complex ions, which we calculated in salts of our own choice.", "The remaining notes are on the crystal's structure and ground state.", "The crystal lies 81 meV per atom above another structure of this formula, one from Alexandria in space group P6_3/mmc."]}, "run_times": {"this_property": ["r²SCAN single point with electric field gradients (8 atoms, 1,960 k-points): 3.3 min on 4 vCPUs (Intel Xeon).", "r²SCAN single point with electric field gradients on a coarser k-mesh as a check (8 atoms, 924 k-points): 73 s on 4 vCPUs (Intel Xeon).", "r²SCAN single point (8 atoms, 450 k-points): 48 s on 4 vCPUs (Intel Xeon).", "Together these used 21 vCPU-minutes."]}}